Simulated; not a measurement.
{"formula": "La5Sn2O12", "space_group": "C2/m", "property": "band gap", "method": {"name": "HSE06, without phonons or spin–orbit coupling", "program": "dft", "known_error": "In our tests HSE06 and r²SCAN disagreed on which magnets are half-metals, as on Co₂MnSi and Co₂FeSi, and we have no test of one spin's gap against measurement."}, "notes": ["HSE06 exaggerates a metal's splitting of the spins, and can make a half-metal of one that really has no such gap, or no moments.", "The calculation keeps the crystal's symmetry, so it could miss a gap that needs orbitals or charges to order, or atoms to pair.", "The remaining notes are on the crystal's structure and ground state.", "Without a U, r²SCAN can turn an insulating oxide or halide with moments into a metal.", "r²SCAN can give a metal moments that are too large, or that the real one lacks, and can choose the wrong order."], "structure": {"cell": {"a": 13.099, "b": 6.216, "c": 7.751, "beta": 107.09}, "sites": [["La", "2a", 0, 0, 0], ["La", "4i", 0.3027, 0, 0.6605], ["La", "4i", 0.3055, 0, 0.1428], ["Sn", "4h", 0, 0.2431, 0.5], ["O", "4i", -0.0001, 0, 0.682], ["O", "4i", 0.4986, 0, 0.6788], ["O", "8j", 0.1556, 0.2482, 0.0757], ["O", "8j", 0.1632, 0.2655, 0.5834]], "relaxed_in": "r²SCAN", "starting_structure": "a calculated one from the Alexandria database"}, "values": {"band_gap_eV": 0.0, "gap_of_one_spin_eV": 5.25, "sizes_of_the_largest_moments_within_atomic_spheres_μB": {"O": 0.22}}, "ground_state": {"method": "r²SCAN", "program": "dft", "energy_above_hull_meV_per_atom": 64, "band_gap_eV": 0.0, "band_gap_with_spin_orbit_eV": 0.0, "magnetic_order": "ferromagnetic"}, "notes_on_the_results": {"notes": ["The bands touch, cross or nearly do, so any gap is under 0.05 eV.", "The band edges aren't followed once the gap has closed, so how far the bands overlap or have crossed is unknown.", "It is a half-metal in HSE06: the majority spin has a gap of 5.25 eV, with the Fermi level about 0.2 eV above the gap's lower edge.", "In r²SCAN it is a half-metal too."]}, "run_times": {"this_property": ["HSE06 single point with band energies, 2 runs (19 atoms, 50 k-points, spin-polarised): 86 s (bands at 9 k-points) and 98 s (bands at 14 k-points) on 16 vCPUs (AMD EPYC)."]}}